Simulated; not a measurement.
{"formula": "Rb2CdU2Te6", "space_group": "C2/m", "property": "band gap", "method": {"name": "HSE06, without phonons or spin–orbit coupling", "program": "dft", "known_error": "We have no test on such magnets, and in our tests on four magnetic dioxides of actinides HSE06 missed the measured gap by 0.3 eV on average."}, "notes": ["Whether the gap is direct is judged in the zone of the magnetic cell, which is twice as large as the crystal's primitive cell and folds its bands.", "Spin–orbit coupling, which is left out, splits a partly filled f shell, and may change this gap markedly.", "The remaining notes are on the crystal's structure and ground state.", "A partly filled 5f shell has several states in r²SCAN, and a calculation can end in one that is up to 0.1 eV per atom above the lowest, with another gap and another ranking of the magnetic orders.", "The ground state's moments on uranium are the spins alone, without the orbital moments that spin–orbit coupling brings. The real moments on uranium, and their order, may be quite different, or they may vanish.", "r²SCAN+rVV10 can choose the wrong magnetic order, or give one to a crystal that really has none."], "caution": "Some of these results are doubtful; see the notes after them.", "structure": {"cell": {"a": 7.587, "b": 13.171, "c": 9.022, "beta": 106.06}, "sites": [["Rb", "4g", 0, 0.1662, 0], ["Cd", "2c", 0, 0, 0.5], ["U", "4h", 0, 0.333, 0.5], ["Te", "4i", 0.2751, 0, 0.2959], ["Te", "8j", 0.2345, 0.1659, 0.6996]], "relaxed_in": "r²SCAN+rVV10", "starting_structure": "a calculated one from the Alexandria database"}, "values": {"band_gap_eV": 1.86, "gap_type": "indirect, but nearly direct", "least_direct_gap_eV": 1.89, "band_gap_with_spin_orbit_eV": null}, "ground_state": {"method": "r²SCAN+rVV10", "program": "dft", "energy_above_hull_meV_per_atom": 63, "band_gap_eV": 0.36, "band_gap_with_spin_orbit_eV": 0.32, "magnetic_order": "antiferromagnetic"}, "notes_on_the_results": {"notes": ["HSE06's state is the lower of two that were found with the d or f orbitals filled differently, by 3 meV per atom.", "HSE06 with spin–orbit coupling isn't set up here for magnets. The change that the coupling makes in r²SCAN+rVV10 would leave a gap of 1.82 eV, but what it does to this partly filled shell there needn't hold in HSE06.", "The remaining notes are on the crystal's structure and ground state.", "The ground state's band edges weren't searched for again with spin–orbit coupling, so its gap with that may be too wide."]}, "run_times": {"this_property": ["HSE06 single point with band energies, 2 runs (22 atoms, 8 k-points, bands at 8 k-points, spin-polarised): 48 to 83 min each on 32 vCPUs (Intel Xeon).", "PBEsol+U single point, 2 runs (22 atoms, 4 k-points, spin-polarised): 48 s to 1.9 min each on 4 vCPUs (Intel Xeon).", "PBEsol+U search for the lowest filling of the orbitals (22 atoms, 4 k-points, spin-polarised, light settings): 24 min on 4 vCPUs (Intel Xeon).", "Together these used 72 vCPU-hours."]}}